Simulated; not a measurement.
{"formula": "Fe2As", "space_group": "P4/nmm", "property": "the elastic constants, and the bulk, shear and Young's moduli", "method": {"name": "small strains, starting from the crystal as relaxed in r²SCAN", "program": "VASP 6.6.1", "run_in": "r²SCAN", "as_run": ["VASP strained the relaxed crystal, in r²SCAN."], "by_quantity": ["bulk modulus: r²SCAN, Hill's mean"], "in_general": "The cell is strained slightly along each independent direction, its atoms are relaxed, and the elastic constants are read from the stresses, in the ground state's own method and magnetic order. The moduli are Hill's means for a dense polycrystal at 0 K. They say how a perfect crystal gives at first, and nothing of when it yields or breaks. Our DFT code, VASP or ABINIT gives the forces and stresses, and our own scripts fit the constants to them. Outside our DFT code they also relax the atoms, and they correct VASP's stress for its cutoff."}, "notes": ["VASP strained the relaxed crystal, in r²SCAN."], "values": {"bulk_modulus_in_GPa": 114, "shear_modulus_in_GPa": 32, "Young's_modulus_in_GPa": 88}, "structure": {"origin_choice": 2, "cell": {"a": 3.815, "c": 5.772}, "sites": [["Fe", "2a", 0.75, 0.25, 0], ["Fe", "2c", 0.25, 0.25, 0.2786], ["As", "2c", 0.25, 0.25, 0.7167]], "relaxed_in": "r²SCAN", "starting_structure": "a measured one from the Crystallography Open Database"}, "notes_on_the_results": {"notes": ["Elastic constants in GPa (atoms relaxed under strains of about 2%, x along a and y in the plane of a and b): C₁₁ = 131, C₁₂ = 85.6, C₁₃ = 108, C₃₃ = 203, C₄₄ = 33.2, C₆₆ = 43.3.", "A polycrystal, by Hill's mean: bulk modulus 114 GPa, shear modulus 31.9 GPa, Young's modulus 87.6 GPa, Poisson's ratio 0.37."]}, "run_times": {"this_calculation": ["The learned potential PET-OMat, finite-difference Hessian to precondition DFT's relaxation, 5 runs (6 atoms): 9 to 10 s each on 4 vCPUs (Intel Xeon), summing to 47 s.", "VASP, r²SCAN relaxation in a fixed cell for the elastic constants, 5 runs (6 atoms, 3,888 k-points, spin-polarised): from 26 min (3 steps) to 2.3 h (5 steps) on 32 vCPUs, summing to 6.5 h.", "Together these used 208 vCPU-hours."]}}